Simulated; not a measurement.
{"series": "Grain boundaries in Co (hcp): symmetric tilt about [1-100]", "what_changes": "the tilt angle, which is 0° on (0001)", "about": "These values are gathered from the members' own records, and the series may have further members that aren't given here. A pair of members is compared in the methods that have both. The methods disagree on it if two put it in opposite orders, each by more than any stated margin, and it's otherwise too close to tell if one is within that margin. Signs are counted likewise. A percentage is null where the mean size is within the margin. Agreement between methods doesn't show that they're right.", "quantities": [{"quantity": "the boundary's energy, in J/m²", "methods_and_checks": ["DFT at 0 K in the DFT code, on the lowest form that a search with potentials found, but for any that was set aside. The parted faces keep the boundary's repeat, with no larger reconstruction, and may keep part of the boundary. This sort missed its lab check, of clean boundaries in metals. The median of three of our higher-energy boundaries stood for a polycrystal. The energies were measured hot, and ours are at 0 K. Works of separation are unchecked."], "members": [{"member": "40°, (11-29)[1-100] symmetric tilt boundary"}, {"member": "44°, (11-28)[1-100] symmetric tilt boundary"}, {"member": "50°, (11-27)[1-100] symmetric tilt boundary"}, {"member": "57°, (11-26)[1-100] symmetric tilt boundary"}, {"member": "66°, (11-25)[1-100] symmetric tilt boundary"}, {"member": "78°, (11-24)[1-100] symmetric tilt boundary"}, {"member": "86°, (22-47)[1-100] symmetric tilt boundary"}, {"member": "95°, (11-23)[1-100] symmetric tilt boundary"}, {"member": "105°, (22-45)[1-100] symmetric tilt boundary"}, {"member": "117°, (11-22)[1-100] symmetric tilt boundary"}, {"member": "130°, (22-43)[1-100] symmetric tilt boundary"}, {"member": "146°, (11-21)[1-100] symmetric tilt boundary"}, {"member": "163°, (22-41)[1-100] symmetric tilt boundary"}]}, {"quantity": "the work of separation, in J/m²", "methods_and_checks": ["DFT at 0 K in the DFT code, on the lowest form that a search with potentials found, but for any that was set aside. The parted faces keep the boundary's repeat, with no larger reconstruction, and may keep part of the boundary. This sort missed its lab check, of clean boundaries in metals. The median of three of our higher-energy boundaries stood for a polycrystal. The energies were measured hot, and ours are at 0 K. Works of separation are unchecked."], "members": [{"member": "40°, (11-29)[1-100] symmetric tilt boundary"}, {"member": "44°, (11-28)[1-100] symmetric tilt boundary"}, {"member": "50°, (11-27)[1-100] symmetric tilt boundary"}, {"member": "57°, (11-26)[1-100] symmetric tilt boundary"}, {"member": "66°, (11-25)[1-100] symmetric tilt boundary"}, {"member": "78°, (11-24)[1-100] symmetric tilt boundary"}, {"member": "86°, (22-47)[1-100] symmetric tilt boundary"}, {"member": "95°, (11-23)[1-100] symmetric tilt boundary"}, {"member": "105°, (22-45)[1-100] symmetric tilt boundary"}, {"member": "117°, (11-22)[1-100] symmetric tilt boundary"}, {"member": "130°, (22-43)[1-100] symmetric tilt boundary"}, {"member": "146°, (11-21)[1-100] symmetric tilt boundary"}, {"member": "163°, (22-41)[1-100] symmetric tilt boundary"}]}, {"quantity": "the excess volume, in Å³/Å²", "methods_and_checks": ["DFT at 0 K in the DFT code, on the lowest form that a search with potentials found, but for any that was set aside. The parted faces keep the boundary's repeat, with no larger reconstruction, and may keep part of the boundary. This sort missed its lab check, of clean boundaries in metals. The median of three of our higher-energy boundaries stood for a polycrystal. The energies were measured hot, and ours are at 0 K. Works of separation are unchecked."], "members": [{"member": "40°, (11-29)[1-100] symmetric tilt boundary"}, {"member": "44°, (11-28)[1-100] symmetric tilt boundary"}, {"member": "50°, (11-27)[1-100] symmetric tilt boundary"}, {"member": "57°, (11-26)[1-100] symmetric tilt boundary"}, {"member": "66°, (11-25)[1-100] symmetric tilt boundary"}, {"member": "78°, (11-24)[1-100] symmetric tilt boundary"}, {"member": "86°, (22-47)[1-100] symmetric tilt boundary"}, {"member": "95°, (11-23)[1-100] symmetric tilt boundary"}, {"member": "105°, (22-45)[1-100] symmetric tilt boundary"}, {"member": "117°, (11-22)[1-100] symmetric tilt boundary"}, {"member": "130°, (22-43)[1-100] symmetric tilt boundary"}, {"member": "146°, (11-21)[1-100] symmetric tilt boundary"}, {"member": "163°, (22-41)[1-100] symmetric tilt boundary"}]}]}